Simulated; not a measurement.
{"formula": "Co2Ni5", "space_group": "C2/c", "property": "magnetocrystalline anisotropy and orbital moments", "method": {"name": "r²SCAN with spin–orbit coupling, in the projected form, by second variation, summed by tetrahedra, without the spins' canting", "program": "dft", "known_error": "On 20 ferromagnetic metals in our tests, given their measured structures and orders, it had the measured easy direction for 16 and the anisotropy constant within a factor of two for 10, but another order can reverse its sign. r²SCAN has no unique form for spins that can tilt. On 60 random magnets with small cells, in the DFT code but with smearing, older PAW data and coarser k-meshes, the spin–orbit part in its multicollinear form, which we trust less, differed from the projected form's by a median of 21%, and had the other sign for 6."}, "notes": ["The anisotropy field is 2K/M, the magnetic hardness is √(K/μ₀M²), and the bound on the energy product is for a coercivity as large as that field.", "The anisotropy is for 0 K, and includes the dipolar energy. We haven't tested the orbital moments against measurements.", "An element's sites are numbered as they come in the structure.", "The remaining notes are on the crystal's structure and ground state.", "r²SCAN puts the magnetic metals Cr, Fe and Co too low in energy beside many of their compounds, so one that has been made can seem unstable, most of all where that element is among its competing phases.", "r²SCAN can give a metal moments that are too large, or that the real one lacks, and can choose the wrong order."], "structure": {"cell": {"a": 10.898, "b": 4.296, "c": 6.332, "beta": 93.09}, "sites": [["Co", "8f", 0.0707, 0.161, 0.1068], ["Ni", "4e", 0, 0.6614, 0.25], ["Ni", "8f", 0.1415, 0.337, 0.4649], ["Ni", "8f", 0.2142, 0.1643, 0.8217]], "relaxed_in": "r²SCAN", "starting_structure": "a calculated one from the Alexandria database"}, "values": {"anisotropy_constant_MJ_per_m3": 0.22, "anisotropy_energy_meV_per_magnetic_atom": 0.014, "easy_axis": "[0.65 0 1]", "hard_axis": "[−0.52 0 1]", "direction_is_clear_of_the_k_point_error": true, "anisotropy_field_T": 0.47, "magnetic_hardness_parameter": 0.45, "bound_on_the_energy_product_kJ_per_m3": 260, "spin_magnetisation_T": 1.17, "orbital_moments_μB": {"spins along [0.65 0 1]": {"Co": 0.079, "Ni1": 0.043, "Ni2": 0.047, "Ni3": 0.054}, "spins along b": {"Co": 0.077, "Ni1": 0.046, "Ni2": 0.048, "Ni3": 0.053}}}, "ground_state": {"method": "r²SCAN", "program": "dft", "energy_above_hull_meV_per_atom": 30, "magnetic_order": "ferromagnetic"}, "notes_on_the_results": {"notes": ["Spin–orbit coupling is added to the collinear state by second variation. In r²SCAN the spin moments within atomic spheres are Co 2.03, Ni1 0.81, Ni2 0.79, Ni3 0.79 μB. The magnetic atoms are taken to be those of Co, Ni1, Ni2 and Ni3.", "The easiest direction is [0.65 0 1]. Spins along b cost 0.0144 meV per magnetic atom more, and along [−0.52 0 1], the hardest, 0.0228. The barrier between the first two is K = 0.218 MJ/m³, to within about 0.030 from the k-points and how they are summed.", "In meV per magnetic atom, the energy along b less that along [0.65 0 1] is made of +0.0141 from spin–orbit coupling in second variation with smearing, +0.0000 from removing the smearing and +0.0003 from the dipolar fields between the atoms (without a sample's shape). Half the change in each element's spin–orbit energy is Co +0.0212, Ni −0.0070. That splits what two elements cause together equally between them, and would add up to the first part if second order were exact.", "Orbital moments are means over a site's atoms, projected on orthogonalised (Löwdin) atomic orbitals, in second variation, and positive where parallel to the atom's spin.", "The dipolar part is summed over the spin density of the run without spin–orbit coupling. It leaves out each atom's field on itself, taking an atom to be all the points that lie nearest to it.", "In its projected form, r²SCAN sees the spin density only along the direction that is being tested, so a tilt of the spins away from that direction has no exchange field. Symmetry lets the spins cant when they lie along some of these directions. The projected form leaves out the energy of that canting, which can exceed the whole anisotropy, and reverse its sign.", "The finest k-mesh has 7,776 points. The directions' energies are summed on it by tetrahedra, which have no smearing but converge more slowly with the k-mesh. The density, the spin and orbital moments and the elements' shares have a Gaussian smearing of 0.1 eV. The PAW data and the cutoff, of 561 eV, are the defaults of the DFT code."]}, "run_times": {"this_property": ["r²SCAN single point (14 atoms, 288 k-points, spin-polarised): 46 s on 8 vCPUs (Intel Xeon).", "NumPy and SciPy, dipolar sum over the spin density: 5 s on 8 vCPUs (Intel Xeon).", "r²SCAN single point with force-theorem magnetic anisotropy, continued from the converged state, 2 runs (14 atoms, 288 k-points, spin-polarised): 9.6 min (2,304-point k-mesh for the non-self-consistent bands) and 26 min (7,776-point k-mesh for the non-self-consistent bands) on 8 vCPUs (Intel Xeon).", "Together these used 4.8 vCPU-hours."]}}